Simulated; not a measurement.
{"property": "adsorption energy", "adsorbate": "Htfac", "adsorbate_name": "trifluoroacetylacetone (enol)", "adsorbate_formula": "C5H5F3O2", "surface": "bare cubic TaN(100), distorted", "series": ["Adsorption of the β-diketones on bare cubic TaN(100), distorted, changing the end groups"], "definition": "The energy of the slab with one adsorbate, less those of the relaxed clean slab and the free adsorbate, so that a negative one means binding. It has no zero-point, thermal or spin–orbit term.", "method": "Plane-wave PAW DFT, with a dipole correction and Gaussian smearing of 0.2 eV, extrapolated to none. r²SCAN+rVV10 relaxed the slabs at a cutoff of 570 eV with a Γ-centred 3×3 mesh. rev-vdW-DF2 and vdW-DF2 each relaxed the lowest structure and its references again, with no search of its own (so a looser form may be lower in it) and with the slab scaled to its own lattice, at 510 eV (570 for vdW-DF2). The free adsorbate is in a box, at Γ with 0.01 eV of smearing, relaxed from a conformer that the learned potential OrbMol chose. The DFT code's cutoffs are the middle of a smooth edge, and its single points have its search for lower electronic states. The slab's runs have no spin.", "slab": "The slab was cut from the bulk crystal, with 3 atomic layers. The lowest is held at the bulk's places. The best arrangements from annealing with the learned potential PET-MAD-S were at most 0.01 eV lower in DFT. Its cell has 48 Ta and 48 N, and one adsorbate on one side, which is 0.65 per nm².", "search": "The learned potential PET-MAD with D3 and another learned potential proposed poses from 240 starts and 48 further moves. DFT took a few steps in 10 trials, and went on to relax 3. The search was for the whole molecule, and didn't look for its reactions, whose products may lie much lower. Starts were put in contact, so a barrier may lie between the gas and a structure here.", "known_errors": "Against 5 measured energies of small molecules on RuO₂, IrO₂ and TiN, r²SCAN+rVV10 failed our check. It missed them by 0.47 eV on average (41% of their mean), mostly binding too strongly. The other methods' errors in the energies were 31% in rev-vdW-DF2, 17% in vdW-DF2 and 36% in RPBE. None of those adsorbates had F. Against the RPA on its own structures, on Cu, Ru, Mo and TiN, r²SCAN+rVV10 bound molecules more strongly by 0.42 eV on average (44%, in 38 cases), and atoms and radicals by 0.45 eV (12%, in 17). rev-vdW-DF2 did so by 21% and 13%. In 70 random cases, two searches that were at least as thorough as this one differed by over 0.05 eV in five (by up to 1.2 eV, or about 50%), and in a sixth only one of them found a minimum with the molecule whole. So a lower structure is missed in a few per cent or more. In 25 cases, 1.3 to 2 times the area moved the energy by 0.02 eV on average (1%), and 0.19 at most. On ten metallic faces two more held layers moved CO's and O's energies by 0.06 eV on average (2%), and by 0.13 at most. ", "notes": ["Real cubic TaN has vacancies. This perfect, thin slab distorts, which lifts one top N in four and lowers the energy by about 0.17 eV for each top Ta. That pattern is this cell's, not a measured one, and an adsorbate can change it.", "The energies here count from a higher, metastable form."], "adsorption_energy_eV": {"r²SCAN+rVV10": -4.02, "rev-vdW-DF2": -3.5, "vdW-DF2": -3.03}, "agreement": "The 3 functionals agree on the sign. They span 0.99 eV, or 25% of r²SCAN+rVV10's value.", "log10_of_the_desorption_rate_per_s": {"about": "Only an estimate, which takes the binding energy for the barrier. Its prefactor of 1e16 per second is assumed, and could be off by two or three powers of ten. Each 0.1 eV of error in the energy is about another, and r²SCAN+rVV10 mostly binds too strongly, so the true rate is probably higher, and may lie outside the range. A reaction may come first.", "150 °C": {"r²SCAN+rVV10": -32, "range_over_the_functionals": [-32, -20]}, "300 °C": {"r²SCAN+rVV10": -19, "range_over_the_functionals": [-19, -11]}}, "in_r²SCAN+rVV10": {"geometry": {"about": "A bond here is a distance within 0.4 Å of the sum of two covalent radii, or 0.3 Å with H.", "binding": "2 of its O are each bonded to 1 Ta of the surface; 2 of its C are each bonded to 1 Ta of the surface.", "bonds_to_the_surface": {"adsorbate O (which had bonds to 1 C) to surface Ta (which had 5 N among its neighbours)": {"ang": [2.09], "bond_index_ICOBI": [0.54]}, "adsorbate C (which had bonds to 2 C and 1 O) to surface Ta (which had 5 N among its neighbours)": {"ang": [2.33], "bond_index_ICOBI": [0.55]}, "adsorbate O (which had bonds to 1 C and 1 H) to surface Ta (which had 5 N among its neighbours)": {"ang": [2.27], "bond_index_ICOBI": [0.34]}, "adsorbate C (which had bonds to 2 C and 1 H) to surface Ta (which had 5 N among its neighbours)": {"ang": [2.75], "bond_index_ICOBI": [0.19]}}, "height_of_its_lowest_O_over_the_outermost_N_ang": 1.6, "its_most_changed_bonds_free_and_adsorbed_ang": {"C–O": [[1.307, 1.499], [1.247, 1.339]], "C–C": [[1.361, 1.501], [1.441, 1.378], [1.515, 1.509], [1.497, 1.497]], "O–H": [[1.032, 0.984]]}, "largest_move_in_the_slab_but_for_H_ang": {"N": 0.25}, "shortest_distance_to_its_periodic_images_ang": 5.64}, "parts_of_the_energy_eV": {"straining_the_slab": 0.79, "straining_the_adsorbate": 2.86, "between_its_periodic_images_without_the_slab": -0.01, "joining_the_two_in_those_shapes": -7.66}, "rVV10's_term_within_the_whole_eV": -0.75, "bader_charges_e": {"net_on_the_adsorbate's_atoms": -1.28, "at_its_closest_bonds_before_and_after": {"adsorbate O (which had bonds to 1 C)": [-1.18, -1.25], "adsorbate C (which had bonds to 2 C and 1 O)": [0.7, 0.15], "adsorbate O (which had bonds to 1 C and 1 H)": [-1.17, -1.14], "adsorbate C (which had bonds to 2 C and 1 H)": [-0.02, -0.16]}}, "dipole_of_the_free_adsorbate_debye": 3.36, "work_function_clean_and_covered_eV": [3.35, 3.62], "d_band_centre_of_the_clean_site_from_the_fermi_level_eV": {"Ta": 0.54}, "other_relaxed_structures": [{"binding": "2 of its O are each bonded to 1 Ta of the surface; 1 of its C is bonded to 1 Ta of the surface.", "closest_bonds": ["adsorbate O (which had bonds to 1 C) to surface Ta (which had 5 N among its neighbours), 2.06 Å", "adsorbate O (which had bonds to 1 C and 1 H) to surface Ta (which had 5 N among its neighbours), 2.23 Å"], "energy_from_the_same_zero_eV": -3.93}, {"binding": "2 of its O are each bonded to 1 Ta of the surface; 1 of its C is bonded to 1 Ta of the surface; 1 of its F is bonded to 1 Ta of the surface.", "closest_bonds": ["adsorbate O (which had bonds to 1 C) to surface Ta (which had 5 N among its neighbours), 1.97 Å", "adsorbate C (which had bonds to 2 C and 1 O) to surface Ta (which had 5 N among its neighbours), 2.34 Å"], "energy_from_the_same_zero_eV": -3.68}], "structure": {"about": "In Å, from the slab's nearest atom, with z along the outward normal.", "cell_ang": [[12.409, 0.0, 0.0], [0.0, 12.409, 0.0], [0.0, 0.0, 26.0]], "adsorbate": ["C 2.12 -1.21 3.12", "C 1.76 0.08 2.45", "O 0.49 0.17 2.02", "C 2.63 1.15 2.41", "C 2.33 2.58 2.09", "O 0.85 2.82 2.03", "C 2.81 3.47 3.21", "F 2.25 3.19 4.42", "F 4.15 3.36 3.37", "F 2.54 4.77 2.98", "H 1.81 -2.06 2.50", "H 3.18 -1.28 3.33", "H 1.56 -1.27 4.06", "H 3.59 0.99 2.91", "H 0.44 1.98 2.30"], "nearest_atoms_of_the_slab": ["Ta 0.00 0.00 0.00", "Ta 0.07 3.12 -0.08", "Ta 3.23 3.04 0.00", "N 1.62 -1.59 -0.04", "N 1.62 1.51 -0.17", "N -1.44 1.58 0.37", "Ta 3.26 0.07 -0.04", "N 1.62 4.69 -0.01", "N 4.84 1.56 0.30", "Ta 3.27 -3.15 -0.11", "N -1.53 -1.58 0.23", "N 4.66 -1.56 0.37", "N 4.66 4.66 0.34", "Ta -0.04 -3.19 -0.11", "N -1.51 4.66 0.26", "Ta 3.26 6.25 -0.11", "N 1.65 -4.65 0.09"]}}, "as_the_other_functionals_relaxed_it": {"rev-vdW-DF2": {"lattice_longer_by_percent": 0.4, "bond_from_its_O_to_Ta_ang": 2.11}, "vdW-DF2": {"lattice_longer_by_percent": 2.9, "binding": "2 of its O are each bonded to 1 Ta of the surface; 1 of its C is bonded to 1 Ta of the surface.", "bond_from_its_O_to_Ta_ang": 2.07, "note": "Relaxed again without the adsorbate, its slab ended 0.05 eV below its first form in this functional, and its energies count from that lower one."}}, "orbital_levels_from_the_vacuum_eV": {"about": "An empty level within 1.2 eV of the vacuum is left out.", "r²SCAN+rVV10": {"free_adsorbate": {"highest_filled": -6.91, "lowest_empty": -2.94}}}, "runs_below": "They are those on the slab with its adsorbate, and any that ran out of memory. The references' had like inputs, and are left out with their warnings. The first steps were stopped after six on purpose, which the DFT code can call a failure.", "run_times": ["run in the DFT code that needed more memory, 13 runs: 126 to 703 s each on 8 vCPUs (AMD EPYC, Intel Xeon).", "relaxations with a learned potential, and not DFT (111 atoms): 37 s on one shared H100.", "search for poses with the learned potential PET-MAD-S 1.6.0 and D3 (111 atoms): 1,418 s on 16 vCPUs (AMD EPYC).", "r²SCAN+rVV10 first steps from several poses in the DFT code, 3 runs (111 atoms): 2,364 to 3,676 s each on 16 vCPUs (Intel Xeon).", "r²SCAN+rVV10 relaxation, 3 runs (111 atoms): 862 to 3,020 s each on 16 vCPUs (AMD EPYC, Intel Xeon).", "r²SCAN+rVV10 single point, 3 runs (111 atoms): 816 to 931 s each on 16 vCPUs (AMD EPYC, Intel Xeon).", "rev-vdW-DF2 relaxation (111 atoms): 1,937 s on 16 vCPUs (Intel Xeon).", "rev-vdW-DF2 single point (111 atoms): 270 s on 16 vCPUs (Intel Xeon).", "vdW-DF2 relaxation (111 atoms): 1,697 s on 16 vCPUs (Intel Xeon).", "vdW-DF2 single point (111 atoms): 222 s on 16 vCPUs (AMD EPYC)."]}